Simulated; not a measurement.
{"formula": "Ba3CdTa2O9", "space_group": "P-3m1", "property": "point defect", "of": {"defect": "Ni on Ta's site"}, "method": {"name": "r²SCAN supercell at one k-point, searched from several starting structures in PBEsol, relaxed in VASP, given its energies by single points in our DFT code, corrected for its size, and set against HSE06's band edges", "program": "VASP 6.6.1 for the supercells' structures, with our DFT code for their energies, our DFT code for the band edges and the permittivity, and pydefect 0.10.1 for the correction", "known_error": "Twenty-nine levels of Ti to Cu, nearly all in tetrahedral semiconductors, were 0.2 eV from measured ones on average, but both in gaps of over 3.5 eV were 0.8 too high; formation energies were 0.5 eV off for Schottky and Frenkel pairs, nearly all in halides, and a like calculation of neutral oxygen vacancies was 0.8 eV off. All those tests but the oxygen vacancies' had VASP's energies for the supercells, and not our DFT code's. The cells weren't relaxed again in our DFT code, which would usually change the energies only slightly. A capture's relaxation and emission peak are more sensitive to that."}, "notes": ["Charges from +3 to −4 were calculated, in a supercell of 90 atoms whose images lie 10.2 Å apart. There, at one mean-value k-point, away from Γ, VASP relaxed 36 defect structures with PBEsol, and then, with r²SCAN, the best at each charge that the defect held. A relaxation stops, often at its first step in the second functional, once it is predicted to gain under 4 meV more in the first or 8 meV in the second, and that gain is counted. One that runs out of steps may have up to 50 meV left. The size correction (after Kumagai and Oba) uses a static permittivity of 32 to 52 by axis.", "The remaining notes are on the crystal's structure and ground state.", "In a wide-gap oxide of Ti, V, Nb, Ta, Mo or W, the gap in r²SCAN is typically 0 to 15% below the measured edge of absorption, by our tests.", "With spin–orbit coupling a gap in r²SCAN is usually too narrow, so it needn't be nearer the real one than the gap without."], "caution": "Some of these results are doubtful; see the notes after them.", "values": {"host_band_gap_eV": 5.09, "stable_charges": [2, 1, -1, -2, -3], "transition_levels": [{"charges": "+2/+1", "above_valence_band_eV": 0.14, "below_conduction_band_eV": 4.95}, {"charges": "+1/-1", "above_valence_band_eV": 1.24, "below_conduction_band_eV": 3.85}, {"charges": "-1/-2", "above_valence_band_eV": 2.52, "below_conduction_band_eV": 2.58}, {"charges": "-2/-3", "above_valence_band_eV": 2.6, "below_conduction_band_eV": 2.5}], "formation_energy_with_fermi_level_at_valence_band_top_eV": {"+2": 0.42, "+1": 0.56, "-1": 3.05, "-2": 5.56, "-3": 8.16}, "formation_energy_with_fermi_level_in_mid_gap_eV": 0.47, "growth_for_these_energies": {"favours_the_defect": "most", "chemical_potentials_from_elements_at_0_K_eV": {"Ni": -2.06, "Ta": -10.59}, "in_equilibrium_with": ["O₂ gas at 1000 K and 1 bar", "solid BaCdO₂ from the Materials Project", "solid BaNiO₃ from the Materials Project"]}, "unpaired_electrons": {"+2": 3, "+1": 0, "-1": 0, "-2": 1, "-3": 2}, "capture_of_a_carrier": {"charge_before": -1, "captures": "electron", "zero_phonon_line_eV": 2.58, "relaxation_energy_eV": 0.92, "mean_phonon_energy_meV": 70, "huang_rhys_factor": 13.2, "classical_barrier_to_nonradiative_capture_eV": 0.75, "emission_peak_if_radiative_eV": 1.66, "emission_width_at_300_K_eV": 0.64}}, "structure": {"cell": {"a": 5.885, "c": 7.273}, "sites": [["Ba", "1a", 0, 0, 0], ["Ba", "2d", "1/3", "2/3", 0.3369], ["Cd", "1b", 0, 0, 0.5], ["Ta", "2d", "1/3", "2/3", 0.832], ["O", "3e", 0.5, 0, 0], ["O", "6i", 0.1767, 0.8233, 0.6864]], "relaxed_in": "r²SCAN", "starting_structure": "a calculated one from the Materials Project"}, "ground_state": {"method": "r²SCAN", "program": "our DFT code", "energy_above_hull_meV_per_atom": 0, "magnetic_order": "none"}, "notes_on_the_results": {"notes": ["Aligned by the mean electrostatic potential, HSE06's valence-band top lies 0.74 eV below r²SCAN's, and its conduction-band bottom 0.28 eV above r²SCAN's, whose gap is 4.07 eV with the supercell's settings. These values leave out spin–orbit coupling, which narrows the ground state's gap by 0.14 eV. Unless it is said below, a deep level stays put while those edges move, so its depth changes by that edge's shift.", "The formation energies and levels are from single points in our DFT code with r²SCAN, at the same k-point, on the structures that VASP relaxed: the perfect cell's and the defect's at charges of +2, +1, 0, −1, −2 and −3, and also as the trapped hole distorts it. The elements' energies are our DFT code's too, as the chemical potentials are. The structures, the spins, the orbitals that decide which states count and the relaxation that follows a capture are VASP's. So are r²SCAN's own gap and band edges above, and the energy by which the perfect crystal traps a carrier, which therefore compares only roughly with the energies here.", "The level (+1/−1) takes more than one electron at once (negative U), and there the charge 0 lies 0.11 eV higher with its hole self-trapped (and its self-interaction taken out).", "At a charge of −3, with two unpaired electrons and 82% of the atoms' spin on one Ni, it has 6 O at 2.00 to 2.21 Å, where Ta had 6 O at 1.92 to 2.09 Å. At a charge of −2, with one unpaired electron and 74% of the atoms' spin on one Ni, it has 6 O at 1.87 to 2.27 Å, where Ta had 6 O at 1.92 to 2.09 Å. At a charge of −1, it has 6 O at 1.86 to 2.09 Å, where Ta had 6 O at 1.92 to 2.09 Å. At a charge of +1, it has 6 O at 1.87 to 2.06 Å, where Ta had 6 O at 1.92 to 2.09 Å, and lies 0.3 Å off the site, and two O have formed a bond of 1.46 Å. At a charge of +2, with three unpaired electrons and 44% of the atoms' spin on one Ni, it has 6 O at 1.82 to 2.08 Å, where Ta had 6 O at 1.92 to 2.09 Å, and lies 0.3 Å off the site, and 2 O atoms have moved 0.6 to 0.7 Å off their sites, and two O have formed a bond of 1.48 Å.", "At a charge of −1 the defect can capture an electron from the conduction-band bottom, which frees 2.58 eV. The atoms then move, by 2.3 amu^½ Å in mass-weighted distance, and give 0.92 eV to phonons, so the emission peaks at 1.66 eV. Of that relaxation, 0.32 eV is the correction for the cell's size, mostly for the ions' polarisation beyond it. The motion and its forces are only those within the cell. By the forces that set off that motion, the phonons' mean energy is 70 meV, and so the Huang–Rhys factor is 13. That makes the band 0.60 eV wide at half its height in the cold, and 0.64 eV at 300 K. The two states' parabolas cross 0.75 eV up, which is the classical barrier to capture without light. Any error in HSE06's gap passes into these energies. Stiff modes rule the phonons' mean energy, so the Huang–Rhys factor is a lower bound. This isn't the light of a transition within Ni's own d or f shells, which wasn't calculated. In our tests in GaN, this method's emission peaks were 0.15 to 0.9 eV too low.", "At a charge of −1 at least one starting structure didn't settle, or rearranged the whole cell, and is left out. Where Ni has a partly filled d or f shell, its levels are less sure, since r²SCAN misplaces such a shell. That near the valence-band top, and at so high a charge, (+2/+1) may not lie in the gap at all, given the error of the correction for the cell's size.", "With the Fermi level at the valence-band top, the formation energy is 1.91 eV at a charge of 0. By these runs that charge is never stable.", "O₂ is taken as no richer than at 1000 K and 1 bar, and all else is at 0 K. With the Fermi level less than 2.38 eV below the conduction-band bottom its energy is below zero, so it would form until it had pushed the Fermi level back.", "The level (+2/+1) lies inside r²SCAN's own valence band, and would leave the gap if it moved with that edge to HSE06's. By this method, the last hole at a charge of +2 is bound hardly more deeply, if at all, than one that traps itself in the perfect crystal, which gains 0.72 eV with its self-interaction avoided. So it may belong or pass to the host, and that charge may not be stable. The charge −2 is stable by only 0.04 eV, which is within this method's error, so it may not be stable at all. Only the nearest neighbours are listed, so longer bonds may be left out. In such a compound of Ta, HSE06's gap may be too wide as well as too narrow, and the levels' depths err with it. The edges' error also passes into the formation energies of charged states, and of those with a shallow or localised carrier."]}, "run_times": {"this_property": ["Our DFT code, r²SCAN single point (15 atoms, 4×4×4 k-mesh): 4 s on 4 vCPUs (AMD EPYC 9R45).", "Our DFT code, HSE06 single point with band energies (15 atoms, 36 k-points, bands at 3 k-points): 76 s on 16 vCPUs (Intel Xeon).", "Our DFT code, r²SCAN single point with band energies (15 atoms, 100 k-points, bands at 4 k-points): 16 s on 4 vCPUs (Intel Xeon).", "Our DFT code, r²SCAN DFPT Γ-point phonons, permittivity and Born charges with their ground state (15 atoms, 4×4×4 k-mesh, further k-points of its own for the field's response): 34 s on 16 vCPUs (AMD EPYC).", "pydefect, finite-size charge corrections, 53 runs: 1 to 5 s each on 4 vCPUs, summing to 2.0 min.", "Our DFT code, r²SCAN single point, 8 runs (90 atoms, 1 k-point): from 34 s to 2.9 min (spin-polarised, charged cell) on 4 vCPUs (Intel Xeon), summing to 13 min.", "Our DFT code, r²SCAN single point with band energies (15 atoms, 100 k-points, bands at 16 k-points): 23 s on 4 vCPUs (Intel Xeon).", "Its runs, timed or not, include those on the perfect crystal, and any on an element, but not those behind its hull of competing phases."]}}